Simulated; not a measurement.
{"formula": "MnPd5Zn4", "space_group": "P4/mmm", "property": "orbital make-up of the electronic states", "method": {"name": "r²SCAN, with Löwdin's projections of the states", "program": "our DFT code", "known_error": "In our tests on 61 crystals, our DFT code and VASP agreed within 0.05 eV on a centre and 1 point on a share nine times in ten, but another choice of orbitals often changes a share by 10 to 60% of itself, and typically moves a centre by 0.1 eV, or by 0.3 for an early metal's d and 0.7 for a metal's p."}, "notes": ["Our DFT code projects the states on free atoms' orbitals, made orthogonal by Löwdin's method, and our own script averages over energy, so counts and shares are approximate.", "A shell's centre is the mean energy of the middle 80% of its filled states, over all its element's atoms, and its marks are the means around their 10% and 90% points. Its count includes its share of the bonds, so a formally empty shell has one too.", "In our tests against measurement (in arXiv:1505.05245 and arXiv:2007.11150), r²SCAN put the d states of Zn and Cd 1.6 to 3.2 eV too high.", "Energies are from the Fermi level, and states are counted down to −12 eV, or −17 for Zn 3d. A shell may have gaps between its marks, so its centre is a mean and needn't be a level. Weight in a distant band can pull a mark far out, and the centre too.", "Densities of states are of both spins, and are converged to about 5%, except beside narrow peaks and in dips. Those at the Fermi level are averaged over about 0.1 eV, so beside a steep edge they take in its tail.", "The remaining notes are on the crystal's structure and ground state.", "r²SCAN can give a metal moments that are too large, or that the real one lacks, and can choose the wrong order."], "caution": "Some of these results are doubtful; see the notes after them.", "values": {"filled_shells": {"Mn 3d": {"electrons_per_atom": 5.4, "centre_eV": -3.52, "lower_mark_eV": -4.9, "upper_mark_eV": -1.7}, "Pd 4d": {"electrons_per_atom": 9.5, "centre_eV": -3.35, "lower_mark_eV": -5.4, "upper_mark_eV": -1.9}, "Zn 3d": {"electrons_per_atom": 10.0, "centre_eV": -7.49, "lower_mark_eV": -7.9, "upper_mark_eV": -6.6}}, "states_at_the_fermi_level_per_eV_per_atom": 0.23, "mean_states_per_eV_per_atom_in_ranges_from_the_fermi_level": {"−1.5 to 0 eV": 0.29, "−0.3 to 0 eV": 0.23, "0 to 0.3 eV": 0.22, "0 to 1.5 eV": 0.37}, "shares_at_the_fermi_level_percent": {"Pd 4d": 22, "Mn 3d": 10, "Zn 3d": 1, "the rest": 67}, "states_at_the_fermi_level_per_eV_per_atom_of_its_element": {"Mn 3d": 0.23, "Pd 4d": 0.1, "Zn 3d": 0.007}}, "structure": {"cell": {"a": 2.877, "c": 17.036}, "sites": [["Mn", "1a", 0, 0, 0], ["Pd", "1d", 0.5, 0.5, 0.5], ["Pd", "2h", 0.5, 0.5, 0.106], ["Pd", "2h", 0.5, 0.5, 0.3026], ["Zn", "2g", 0, 0, 0.204], ["Zn", "2g", 0, 0, 0.4013]], "relaxed_in": "r²SCAN", "starting_structure": "a calculated one from the Alexandria database"}, "ground_state": {"method": "r²SCAN", "program": "our DFT code", "energy_above_hull_meV_per_atom": 2, "magnetic_order": "antiferromagnetic"}, "notes_on_the_results": {"notes": ["Within 1.5 eV of the Fermi level the density of states, per eV and atom and averaged over about 0.1 eV, is highest (0.59) at the lower end of that range. Within 1.5 eV of the Fermi level it is lowest (0.18) at −0.75 eV.", "The rest of the states lies in shells that aren't named, such as most elements' outer s, or in no orbital, as between the atoms. At the Fermi level it is so large that the named shells are a poor description. Most metals' empty p shells aren't projected on, so their neighbours' counts and shares take in part of that weight.", "The remaining notes are on the crystal's structure and ground state.", "The crystal's relaxation moved far from the starting structure."]}, "run_times": {"this_property": ["Our DFT code, r²SCAN single point with density of states (20 atoms, 9×9×9 k-mesh, 16×16×16 k-mesh for the density of states, spin-polarised): 2.5 min on 16 vCPUs (AMD EPYC)."]}}